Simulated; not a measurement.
{"formula": "YScInGa", "space_group": "P4mm", "property": "relaxed structure and formation energy", "method": {"name": "r²SCAN", "program": "dft", "known_error": "On alloys and other crystals with few anions or none in our tests, it missed measured formation enthalpies by 0.05 eV per atom and volumes by 1.5% on average. Its competing phases and elements may have used any of our builds. Put on one zero, their energies agreed within 0.13 meV per atom in nine of ten, but about one magnetic run in fifty ended in another state."}, "notes": ["A learned potential took the relaxation's first steps, and DFT finished it. No distortion of lower symmetry was looked for, except any that an order of spins or orbitals brings, so the crystal may be unstable against one.", "The hull is built from a list of measured and predicted phases of these elements, in the same method. Most of those were relaxed by a learned potential and then loosely by DFT, which in a few left the potential's cell as it was.", "In our tests the cohesive energies of 22 transition metals missed by 0.4 eV per atom on average, and a compound carries its elements' errors in proportion.", "The states at the Fermi level are averaged over about 0.1 eV.", "Our list of phases has no other structure of this formula, so none was compared."], "structure": {"cell": {"a": 3.529, "c": 7.228}, "sites": [["Y", "1a", 0, 0, 0], ["Sc", "1a", 0, 0, 0.4678], ["In", "1b", 0.5, 0.5, 0.7144], ["Ga", "1b", 0.5, 0.5, 0.2548]], "relaxed_in": "r²SCAN", "before_relaxation": {"source": "a calculated one from the Alexandria database", "space_group": "P4mm", "cell": {"a": 3.522, "c": 7.342}, "sites": [["Y", "1a", 0, 0, 0], ["Sc", "1a", 0, 0, 0.4683], ["In", "1b", 0.5, 0.5, 0.7159], ["Ga", "1b", 0.5, 0.5, 0.2532]]}}, "values": {"formation_energy_eV_per_atom": -0.583, "energy_above_hull_meV_per_atom": 86, "cohesive_energy_eV_per_atom": 3.93, "band_gap_eV": 0.0, "states_at_fermi_level_per_eV_per_atom": 0.55, "unenhanced_sommerfeld_coefficient_mJ_per_K2_per_mol_of_atoms": 1.29, "density_g_per_cm3": 5.88, "volume_Å3_per_atom": 22.5, "magnetic_order": "none", "dimensions_of_bonding": 3, "is_polar": true, "nearest_neighbours_Å": {"Sc–Ga": 2.93, "Sc–In": 3.07, "Y–Ga": 3.1}, "neighbours": {"Y": "4 Ga at 3.10 Å, 4 In at 3.24 Å, 1 Sc at 3.38 Å and 4 Y at 3.53 Å", "Sc": "4 Ga at 2.93 Å, 4 In at 3.07 Å, 1 Y at 3.38 Å and 4 Sc at 3.53 Å", "In": "4 Sc at 3.07 Å, 4 Y at 3.24 Å, 1 Ga at 3.32 Å and 4 In at 3.53 Å", "Ga": "4 Sc at 2.93 Å, 4 Y at 3.10 Å and 1 In at 3.32 Å"}, "shortest_distances_of_other_pairs_Å": {"Ga–Ga": 3.53}, "lowest_mixture_of_other_formulas": [{"formula": "Y2InGa2", "space_group": "P4/mbm", "share_of_atoms": 0.312, "formation_energy_eV_per_atom": -0.751, "structure_is_from": "OQMD"}, {"formula": "Y2Sc3Ga4", "space_group": "P2_1/c", "share_of_atoms": 0.281, "formation_energy_eV_per_atom": -0.721, "structure_is_from": "Alexandria"}, {"formula": "Y2Sc3In4", "space_group": "Pnma", "share_of_atoms": 0.281, "formation_energy_eV_per_atom": -0.575, "structure_is_by_analogy": true}, {"formula": "ScIn", "space_group": "P4/mmm", "share_of_atoms": 0.125, "formation_energy_eV_per_atom": -0.556, "structure_is_from": "the Materials Project"}], "energy_above_that_mixture_meV_per_atom": 86}, "notes_on_the_results": {"notes": ["The formation energy is relative to hcp Y (ferromagnetic in r²SCAN, unlike the real metal; the moments lower that metal by about 40 meV per Y atom), hcp Sc (ferromagnetic in r²SCAN, unlike the real metal; the moments lower that metal by about 40 meV per Sc atom), tetragonal In and α-Ga.", "Weak moments appear on a coarse mesh of k-points, but not on the finest."]}, "run_times": {"relaxation_and_ground_state": ["The learned potential PET-MAD, first guess at the structure, which DFT may not use (4 atoms): 10 s on 4 vCPUs (AMD EPYC).", "r²SCAN single point, 12 runs: from 9 s (4 atoms, 384 k-points, light settings) to 35 s (8 atoms, 196 k-points, spin-polarised, light settings) on 4 vCPUs (AMD EPYC), summing to 3.6 min.", "r²SCAN relaxation (4 atoms, 432 k-points, spin-polarised, 6 steps): 41 s on 4 vCPUs (AMD EPYC).", "r²SCAN relaxation, 2 runs (4 atoms, 2,366 k-points, spin-polarised, 6 steps): 28 to 33 s each on 16 vCPUs (AMD EPYC).", "r²SCAN single point with band energies (4 atoms, 486 k-points, bands at 234 k-points): 13 s on 4 vCPUs (AMD EPYC).", "Together these used 35 vCPU-minutes."]}}